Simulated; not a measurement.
{"formula": "C18H18Br2N2", "space_group": "P2_1/c", "property": "band gap", "method": {"name": "HSE06, without phonons or spin–orbit coupling, but for the values that name the coupling", "program": "dft", "known_error": "In our tests on crystals of molecules or rare-gas atoms, HSE06's gap was 2 to 4.6 eV narrower than our G₀W₀'s and 3.8 narrower than one measured band gap, though 0.3 above one edge of absorption."}, "notes": ["Coordinates of k are in the reciprocal axes of the conventional cell."], "values": {"band_gap_eV": 4.15, "gap_type": "indirect, but nearly direct", "valence_top_at": "Γ", "conduction_bottom_at": "zone-boundary point k = (0.5, 0, 0)", "least_direct_gap_eV": 4.18, "least_direct_gap_at": "zone-boundary point k = (0.5, 0, 0)", "band_gap_with_spin_orbit_eV": 4.15}, "structure": {"cell": {"a": 11.136, "b": 9.302, "c": 8.221, "beta": 98.41}, "sites": [["C", "4e", 0.0049, 0.1863, 0.4483], ["C", "4e", 0.0099, 0.0305, 0.2155], ["C", "4e", 0.0559, 0.6169, 0.1899], ["C", "4e", 0.1301, 0.1745, 0.4892], ["C", "4e", 0.1346, 0.0169, 0.2541], ["C", "4e", 0.1866, 0.638, 0.2363], ["C", "4e", 0.193, 0.0906, 0.3905], ["C", "4e", 0.3699, 0.6312, 0.4157], ["C", "4e", 0.433, 0.0105, 0.9675], ["H", "4e", 0.039, 0.0264, 0.8885], ["H", "4e", 0.0463, 0.7514, 0.9766], ["H", "4e", 0.1853, 0.5474, 0.6776], ["H", "4e", 0.1775, 0.2293, 0.596], ["H", "4e", 0.2353, 0.6827, 0.1406], ["H", "4e", 0.3879, 0.7073, 0.5184], ["H", "4e", 0.3868, 0.0607, 0.0617], ["H", "4e", 0.4076, 0.6782, 0.311], ["H", "4e", 0.4224, 0.0838, 0.862], ["N", "4e", 0.2401, 0.6097, 0.3803], ["Br", "4e", 0.3646, 0.0757, 0.4434]], "relaxed_in": "r²SCAN+rVV10", "starting_structure": "a measured one from the Crystallography Open Database"}, "ground_state": {"method": "r²SCAN+rVV10", "program": "dft", "energy_above_hull_meV_per_atom": 255, "band_gap_eV": 3.38, "magnetic_order": "none"}, "notes_on_the_results": {"notes": ["At their nearest, the two edges' k-points lie 0.29 Å⁻¹ apart.", "Spin–orbit coupling doesn't change the gap in r²SCAN on this structure, and so is taken not to change HSE06's."]}, "run_times": {"this_property": ["HSE06 single point with band energies (80 atoms, 8 k-points, bands at 4 k-points): 62 s on 32 vCPUs (Intel Xeon).", "r²SCAN single point, 2 runs (80 atoms): 9 s (12 k-points) and 15 s (54 k-points) on 16 vCPUs.", "r²SCAN single point with band energies, 2 runs (80 atoms, 12 k-points): 21 s (bands at 20 k-points) and 30 s (bands at 51 k-points) on 16 vCPUs (Intel Xeon).", "r²SCAN+SOC single point with band energies (80 atoms, 12 k-points, with a search for the band edges over many further k-points): 53 s on 16 vCPUs (Intel Xeon).", "Together these used 67 vCPU-minutes.", "Of these, the runs added for a study of the band edges with spin–orbit coupling (methods run: r²SCAN, r²SCAN+SOC) used 34 vCPU-minutes.", "A calculation may also rest on runs that weren't added for it."]}}